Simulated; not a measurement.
{"material": "amorphous Ta₆₄Hf₂₇Si₉ oxide", "family": "optical oxide films and glasses", "design": {"base": "Ta", "second": "Hf", "second_percent": 27, "third": "Si", "third_percent": 9, "fourth": null, "fourth_percent": 0}, "nominal_atomic_percent": {"Hf": 8.13, "O": 69.88, "Si": 2.71, "Ta": 19.28}, "method": "One cell of this glass, which learned potentials quenched from the melt and DFT then relaxed. One cell's values scatter about the glass's. Springs kept the hot anions from pairing. So fast a quench leaves more disorder than a real glass has, and the composition may really crystallise or unmix. VASP then calculated the cells in r²SCAN+rVV10 at one k-point, without spin. A cell counts as relaxed if no force is over 0.15 eV/Å. A learned potential proposes how the ions follow a strain or a field, and directions in which it slides are pinned. That can leave one cell's modulus a fifth too high. The moduli are Voigt's averages, an upper bound. Neighbours are counted within 1.32 times the cation's usual distance to its three nearest anions, and their means are over the cations. The mean bond length averages each kind of bond's median. The formation energy is from the elements' crystals and molecules, whose runs had their own cutoff and k-meshes, with no correction. The electrons' responses are plain r²SCAN's. The spectrum is of independent electrons on a finer mesh, with the empty bands raised by HSE06's shift. Tauc's line is fitted where α is 30,000 to 200,000 per cm, and no gap is given where it ends well below the cells' lowest transitions. The index is at 633 nm, from ε∞ in a finite field, with that spectrum's dispersion.", "check_against_measurements": {"summary": "Against measurements on dense films and bulk glasses of oxides and oxynitrides, this method's mean error, and its root-mean-square error in a change, were: density 1% low and 5% (45 cases); Young's modulus 18% low and 21% (29 cases); index 1% high and 3% (34 cases); dielectric constant κ 3% low and 37% (76 cases); Tauc gap 13% low and 23% (31 cases, and 1 with no value). Over amorphous materials of all sorts, they were 1% high and 2% for 50 bond lengths, and 1% high and 13% for 53 coordination numbers. No formation energy or thermal conductivity was compared.", "properties": {"density": {"bar": "met", "least_change_taken_as_resolved": "12%"}, "Young's modulus": {"bar": "missed, with an error in a change of 21% (23% among films), against a bar of 11% and 64% for predicting no change", "least_change_taken_as_resolved": "26%"}, "refractive index": {"bar": "missed, with an error in a change of 4.1% among films, against a bar of 3.5% and 19% for predicting no change", "least_change_taken_as_resolved": "7%"}, "dielectric constant κ": {"bar": "missed, with an error in a change of 37% (45% among films), against a bar of 15% and 90% for predicting no change", "least_change_taken_as_resolved": "57%"}, "Tauc gap": {"bar": "missed, with an error in a change of 23%, against a bar of 9% and 39% for predicting no change", "least_change_taken_as_resolved": "26%"}, "mean bond length": {"bar": "missed, with an error in a change of 2.7% among films, against a bar of 2% and 22% for predicting no change", "least_change_taken_as_resolved": "4%"}, "mean coordination number": {"bar": "missed, with an error in a change of 13% (15% among films), against a bar of 10% and 69% for predicting no change", "least_change_taken_as_resolved": "17%"}}}, "atoms_in_the_cell": {"Hf": 8, "O": 72, "Si": 3, "Ta": 20}, "density_g_per_cm3": 7.433, "youngs_modulus_gpa": 90.638, "mean_coordination": 5.581, "mean_bond_length_angstrom": 1.98, "formation_energy_ev_per_atom": -3.169, "bulk_modulus_gpa": 52.51, "shear_modulus_gpa": 37.382, "failures": [], "structure_from_the_learned_potential": {"cubic_cell_side_angstrom": 11.331, "positions_angstrom": {"Hf": [[10.929, 3.763, 9.186], [1.135, 0.028, 7.484], [7.407, 5.194, 9.479], [5.304, 3.046, 8.356], [7.926, 4.202, 6.003], [6.782, 9.65, 5.19], [10.45, 0.418, 10.012], [3.531, 4.199, 10.545]], "O": [[10.685, 4.815, 2.372], [0.129, 4.876, 7.621], [6.912, 2.723, 5.066], [3.867, 2.402, 5.144], [6.902, 4.092, 7.694], [2.392, 6.46, 6.672], [8.414, 8.865, 0.575], [3.501, 6.164, 10.148], [6.697, 5.419, 4.943], [1.314, 7.406, 0.041], [1.969, 9.541, 6.762], [10.756, 11.326, 6.297], [3.824, 4.02, 7.563], [10.277, 10.926, 2.478], [9.162, 4.646, 8.956], [1.376, 9.578, 2.169], [2.795, 0.397, 8.528], [8.775, 11.307, 8.831], [1.949, 6.527, 2.426], [0.087, 2.058, 1.825], [10.208, 7.022, 1.041], [10.506, 6.713, 4.301], [3.82, 8.098, 8.331], [1.644, 3.602, 5.914], [3.21, 9.836, 10.374], [8.641, 8.733, 5.415], [7.365, 10.623, 3.282], [6.67, 6.739, 8.167], [3.999, 0.545, 0.571], [10.176, 8.172, 9.96], [0.155, 1.554, 8.666], [6.83, 0.938, 1.088], [5.361, 10.992, 5.289], [1.405, 7.95, 9.031], [5.271, 1.294, 3.185], [8.978, 1.386, 3.805], [7.59, 3.903, 11.136], [2.0, 4.663, 0.68], [6.962, 1.723, 9.485], [7.932, 0.195, 6.157], [1.836, 3.992, 9.233], [5.647, 8.247, 10.106], [5.086, 8.438, 6.262], [0.038, 10.192, 8.893], [4.122, 2.215, 9.878], [0.626, 0.099, 0.069], [5.819, 1.446, 7.161], [8.267, 6.239, 2.9], [6.959, 9.624, 7.462], [11.177, 2.186, 4.491], [9.69, 2.337, 10.301], [5.984, 9.767, 1.037], [11.123, 4.977, 10.786], [9.298, 4.263, 4.26], [8.776, 2.394, 1.726], [4.522, 5.842, 3.306], [8.834, 6.031, 6.482], [9.058, 0.278, 0.261], [5.554, 10.874, 9.16], [5.458, 4.463, 9.799], [4.34, 4.11, 1.096], [1.925, 0.86, 3.133], [6.159, 6.779, 1.456], [8.003, 6.829, 10.674], [3.637, 8.004, 0.904], [2.354, 3.629, 3.299], [4.03, 9.983, 2.74], [10.763, 8.102, 7.377], [2.967, 8.159, 4.45], [9.29, 2.689, 6.662], [1.924, 0.828, 5.883], [6.272, 8.165, 3.945]], "Si": [[9.312, 7.679, 11.223], [9.647, 5.635, 3.414], [11.283, 8.565, 8.853]], "Ta": [[9.79, 7.429, 5.928], [0.506, 5.95, 0.839], [5.475, 1.539, 5.073], [6.363, 6.422, 3.431], [7.947, 2.133, 11.109], [3.178, 4.914, 2.31], [1.967, 2.164, 4.635], [6.613, 8.174, 0.376], [2.006, 4.695, 7.357], [10.217, 2.881, 2.924], [0.672, 0.075, 1.918], [7.119, 0.199, 8.074], [3.951, 0.186, 9.925], [2.883, 7.902, 10.313], [8.469, 0.334, 2.174], [3.107, 8.178, 6.349], [5.74, 8.269, 8.166], [2.818, 8.474, 2.528], [9.535, 1.179, 5.671], [5.134, 11.28, 1.879]]}}, "structure_relaxed_by_dft": {"cubic_cell_side_angstrom": 11.197, "positions_angstrom": {"Hf": [[10.618, 3.705, 8.802], [1.172, 0.05, 7.403], [7.114, 5.192, 9.318], [5.163, 2.899, 8.275], [8.097, 4.28, 6.271], [6.717, 9.51, 5.102], [10.418, 0.468, 9.907], [3.301, 4.031, 10.335]], "O": [[10.585, 4.762, 2.317], [0.008, 4.962, 7.351], [7.275, 2.598, 5.276], [4.013, 2.505, 5.082], [6.602, 4.057, 7.556], [2.38, 6.414, 6.564], [8.069, 8.777, 0.679], [3.242, 5.951, 9.788], [6.686, 5.114, 4.986], [1.353, 7.297, 0.101], [1.748, 9.417, 6.549], [10.648, 0.029, 6.212], [3.618, 3.914, 7.674], [10.227, 10.722, 2.404], [8.808, 4.672, 8.426], [1.437, 9.451, 2.075], [2.85, 0.141, 8.5], [8.741, 11.178, 8.752], [1.931, 6.442, 2.424], [0.17, 2.051, 1.82], [9.989, 6.978, 1.034], [10.565, 6.698, 4.242], [3.65, 8.172, 8.212], [1.646, 3.608, 5.796], [3.112, 9.675, 10.487], [8.699, 8.943, 5.083], [7.163, 10.452, 3.095], [6.463, 6.75, 8.047], [3.967, 0.579, 0.689], [9.936, 8.228, 9.928], [0.204, 1.566, 8.511], [6.802, 0.906, 1.021], [5.409, 10.964, 5.097], [1.317, 7.824, 8.96], [5.462, 1.464, 3.127], [8.946, 1.293, 3.747], [7.521, 3.928, 10.951], [1.818, 4.541, 0.62], [6.791, 1.633, 9.405], [7.892, 0.223, 6.152], [1.526, 3.889, 9.065], [5.241, 7.863, 10.026], [4.968, 8.532, 6.227], [0.093, 10.114, 8.84], [3.961, 2.066, 9.79], [0.768, 0.187, 0.049], [5.725, 1.324, 7.106], [8.242, 6.115, 3.004], [7.002, 9.445, 7.295], [11.115, 2.105, 4.479], [9.538, 2.368, 10.076], [5.733, 9.731, 0.784], [10.759, 5.029, 10.431], [9.399, 4.215, 4.372], [8.701, 2.37, 1.706], [4.478, 5.588, 3.352], [8.606, 6.3, 6.21], [9.032, 0.307, 0.229], [5.544, 10.416, 9.046], [5.303, 4.339, 9.714], [4.208, 4.085, 0.959], [2.02, 0.807, 3.154], [6.147, 6.551, 1.562], [7.745, 6.825, 10.517], [3.816, 7.701, 0.917], [2.293, 3.537, 3.202], [4.073, 9.788, 2.745], [10.516, 8.103, 7.348], [2.967, 8.035, 4.35], [9.476, 2.709, 6.851], [2.136, 0.869, 5.923], [6.215, 7.903, 4.061]], "Si": [[9.031, 7.677, 11.151], [9.664, 5.573, 3.47], [11.081, 8.5, 8.814]], "Ta": [[9.737, 7.591, 5.733], [0.346, 5.827, 0.676], [5.66, 1.64, 5.01], [6.334, 6.159, 3.524], [7.847, 2.146, 10.982], [3.107, 4.86, 2.248], [2.117, 2.148, 4.604], [6.258, 7.979, 0.431], [1.896, 4.697, 7.258], [10.151, 2.83, 2.935], [0.765, 0.079, 1.893], [7.09, 0.126, 7.985], [3.974, 0.043, 9.941], [2.887, 7.735, 10.15], [8.432, 0.272, 2.111], [3.014, 8.148, 6.239], [5.596, 8.339, 8.121], [2.827, 8.288, 2.451], [9.464, 1.27, 5.661], [5.154, 11.145, 1.962]]}}, "run_times": ["melt and quench on the learned potential PET-MAD-S 1.6 (with VASP's single points, to correct its pressure), 6 runs (96 to 103 atoms): 7,279 to 9,492 s each on 4 vCPUs (AMD EPYC).", "r²SCAN+rVV10 relaxation in VASP, 6 runs (96 to 103 atoms): 554 to 2,420 s each on 16 vCPUs (AMD EPYC, Intel Xeon).", "r²SCAN response to a field in VASP, 4 runs (96 to 103 atoms): 826 to 3,635 s each on 16 vCPUs (AMD EPYC, Intel Xeon).", "r²SCAN+rVV10 force constants in VASP, 4 runs (96 to 103 atoms): 543 to 833 s each on 16 vCPUs (AMD EPYC, Intel Xeon).", "r²SCAN+rVV10 elastic constants in VASP, 6 runs (96 to 103 atoms): 923 to 1,409 s each on 16 vCPUs (AMD EPYC, Intel Xeon).", "HSE06 levels in VASP, 4 runs (96 to 103 atoms): 147 to 314 s each on 16 vCPUs (AMD EPYC, Intel Xeon).", "r²SCAN optical spectrum in VASP, 4 runs (96 to 103 atoms): 654 to 1,137 s each on 16 vCPUs (AMD EPYC, Intel Xeon)."]}